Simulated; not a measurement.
{"formula": "ZrMnSb2", "space_group": "C2/m", "property": "electric field gradients and quadrupole couplings", "method": {"name": "r²SCAN", "program": "dft", "known_error": "In our tests on 74 crystals, none a known magnet or with a U, 83 quadrupole couplings lay typically 10% from the measured ones, but small ones can be far off, and in four salts with nearly degenerate d orbitals Fe's Mössbauer splittings were mostly 1.6 to 3 times too large."}, "notes": ["The gradients are for atoms at rest. Vzz is the tensor's principal value of largest size. A coupling is the size of eQVzz/h, for the isotope's tabulated quadrupole moment Q (Stone, IAEA, INDC(NDS)-0833, 2021). A site's number counts its element's sites in the structure's order.", "Spin–orbit coupling is left out, which can move the gradients at and beside Sb. In our tests it moved some heavy elements' by next to nothing, and Bi's in Bi₂Se₃ by over half.", "The gradients are those of the magnetic state, whose order, uneven filling of the orbitals or slight distortion can give a site a gradient or an asymmetry that the structure's symmetry forbids. Where it makes a site's atoms differ, the largest is given. An NQR line leaves out the hyperfine field of that order, which would split it.", "The remaining notes are on the crystal's structure and ground state.", "r²SCAN can give a metal moments that are too large, or that the real one lacks, and can choose the wrong order."], "caution": "Some of these results are doubtful; see the notes after them.", "structure": {"cell": {"a": 16.077, "b": 4, "c": 6.761, "beta": 119.21}, "sites": [["Zr", "4i", 0.1215, 0, 0.1476], ["Mn", "4i", 0.3184, 0, 0.1248], ["Sb", "4i", 0.2181, 0, 0.6578], ["Sb", "4i", 0.5021, 0, 0.2325]], "relaxed_in": "r²SCAN", "starting_structure": "a calculated one from the Alexandria database"}, "values": {"sites": {"Zr": {"Vzz_1e21_V_per_m2": -4.63, "asymmetry": 0.7, "isotope": "91Zr", "quadrupole_coupling_size_MHz": 19.7, "highest_NQR_line_MHz": 5.48}, "Mn": {"Vzz_1e21_V_per_m2": 4.07, "asymmetry": 0.6, "isotope": "55Mn", "quadrupole_coupling_size_MHz": 32.4, "highest_NQR_line_MHz": 9.18}, "Sb1": {"Vzz_1e21_V_per_m2": -9.26, "asymmetry": 0.82, "Vzz_axis": "at 81° to its shortest bond (to Mn)", "isotope": "121Sb", "quadrupole_coupling_size_MHz": 122, "highest_NQR_line_MHz": 33.1}, "Sb2": {"Vzz_1e21_V_per_m2": 24.4, "asymmetry": 0.24, "Vzz_axis": "at 84° to its shortest bond (to Mn)", "isotope": "121Sb", "quadrupole_coupling_size_MHz": 321, "highest_NQR_line_MHz": 95.2}}}, "ground_state": {"method": "r²SCAN", "program": "dft", "energy_above_hull_meV_per_atom": 80, "magnetic_order": "antiferromagnetic"}, "notes_on_the_results": {"notes": ["By Löwdin's projections, Sb1's p orbital along the axis of Vzz holds 1.32 electrons, and the two across it 1.24 each on average; Sb2's p orbital along the axis of Vzz holds 1.06 electrons, and the two across it 1.27 each on average. These counts move charge from anions to cations, so they compare only between sites with like neighbours, and to about 0.03 electron. In our tests such counts followed large changes of a gradient, but not always those of about 10%.", "At Zr and Mn, a coarser mesh of k-points may change the gradient by up to a quarter, or by 0.04 × 10²¹ V/m² where it is small.", "Where the asymmetry is near 1, Vzz's sign and axis say little.", "The remaining notes are on the crystal's structure and ground state.", "The crystal's relaxation moved far from the starting structure."]}, "run_times": {"this_property": ["r²SCAN single point with electric field gradients, 2 runs (16 atoms, spin-polarised): 86 s (240 k-points) and 3.2 min (576 k-points) on 16 vCPUs (Intel Xeon).", "r²SCAN single point (16 atoms, 288 k-points, spin-polarised): 2.2 min on 16 vCPUs (Intel Xeon).", "Together these used 1.8 vCPU-hours."]}}